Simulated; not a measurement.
{"what": "The passage of one Cl₂ molecule from the gas through monolayer h-BN with a triangular nine-atom hole (six B and three N) whose 9 rim atoms each carry one H.", "series": ["Gases through monolayer h-BN with a triangular nine-atom hole (six B and three N) whose 9 rim atoms each carry one H (the gas changes)", "Cl₂ through openings in monolayer h-BN (the opening changes)"], "method": "Plane-wave PAW DFT in VASP 6.6.1, with Gaussian smearing of 0.01 eV, and a correction of the energy for the cell's dipole. Structures, and every value that names no other method, are from r²SCAN+rVV10 on Γ alone, at its own lattice constant. Structures, paths and vibrations are on quicker settings (450 eV, coarser grids and softer datasets), and the values under energies are single points at 500 eV. At each minimum and top the next lower total moment was tried too. So was the next higher, if the free guest and the empty sheet have that much, if moments were opposed, or if the gap for turning a spin was under 1.2 eV. Where a low-lying state had two or more unpaired electrons on separate atoms, one start with those opposed was tried as well. The values of HSE06+D3(BJ), rev-vdW-DF2, RPBE+D3(0) are single points at those structures, from r²SCAN+rVV10's lowest spin state and any of another total within 0.4 eV, and not their own minima or saddles. D3 is added by the library dftd3, with no three-body term. The periodic cell is neutral, with one guest, and the sheet free-standing, with no substrate or field. Spin is collinear, with no spin–orbit coupling. Energies are static, with no zero-point or thermal terms, except where they say so.", "search": "The learned potential PET-MAD-S 1.6 proposed the structures. It relaxed the gas from 36 random places and turns within the sheet, each at a fixed height and within 3.1 Å of the defect's middle, and from ten above it. From 0 of the lowest of those in which the gas and the sheet stayed whole, it pulled the gas out to both sides, which gave no whole way through. For its well, r²SCAN+rVV10 also relaxed the gas from just over that middle, in two turns. Minima were relaxed in r²SCAN+rVV10 with every atom free and the cell fixed. No way was tried on which the gas comes out in pieces or changes atoms with the sheet, and reactions weren't searched for, so a lower route or minimum may exist.", "lab_check": "This kind missed four of its five marks against measurements, in r²SCAN+rVV10, one of them only for want of two rates. The barriers out of bilayer silica's cage for Ar, Kr and Xe are 1% under, 11% over and 22% over those that we infer from release temperatures on Ru (Zhong et al., Adv. Funct. Mater. 29, 1806583), so their rise from Ar to Xe is 57% too steep. Ten wells on graphene are 19% deeper in all than values scaled from graphite's, and neon's twice as deep. Three wells' heights are within 4%. Of twelve measured limits on rates through perfect sheets, ten are met, and for two we have no rate. We found no measured barrier for a known vacancy, boundary or hole, so those are unchecked.", "known_errors": "The search can miss a lower path or minimum. Eight random cases were searched again, harder and from another seed: seven gave the same within 2 meV, and one a top 16% higher. In cells 1.8 times as large, three cases on graphene and h-BN had tops and wells within 7%. The other functionals are at the main one's lattice constant, so part of their spread is strain. In graphene and h-BN, RPBE gains about 0.8 eV for each Å by which the sheet's bonds lengthen in all, which can be most of a low barrier, and rev-vdW-DF2 a third of that. On the chalcogenides that turns the relaxations' noise into up to 0.01 eV, or all of helium's well. ", "definitions": "Energies count from the free, relaxed gas and the empty sheet, unless they say otherwise. The path runs from above the sheet to below it. A height is that of the gas's centre of mass over the sheet's middle plane, as that lies about the opening. A well is a minimum in which the gas is whole, and none of its atoms lies within 1.2 times their covalent radii's sum of one of the sheet's. A minimum that fails that test counts as bonded, but for a noble gas's. The energy that is simply called the well's is that of the lowest before the path's first hump, or where the faces are alike, of any deeper one after its last, whose mirror image would come first. One within the opening is any between the first and last humps, and can lie outside the sheet. The contacts are the shortest, and the tightest for the atoms' covalent radii, and needn't be whole shells. An element's widening is the mean move, away from the gas and within the sheet's plane, of its atom that is nearest to the gas and any up to 0.3 Å further. A tilt is the angle of the molecule's axis from the upward normal.", "empty_sheet": {"cell": "B42N45H9", "lattice_constant_A": 2.498, "faces_are_alike": true, "widest_straight_channel_radius_to_the_nuclei_A": 2.01, "buckling_A": 2.07, "cell_moment_muB": 0, "gap_between_the_cells_levels_at_Γ_eV": {"r²SCAN+rVV10": 4.73, "HSE06+D3(BJ)": 5.16}, "about": "This is the lowest form that was found from starts near the plain cut. One whose atoms have hopped to other sites could be lower.", "largest_move_as_the_opening_relaxed_A": 2.0}, "free_gas": {"bonds_A": ["Cl–Cl 1.980"], "moment_muB": 0}, "outcome": "There is no barrier to give, as the learned potential found no way on which the gas came through whole and left the sheet's atoms in their places. DFT didn't test that. The potential also proposed a reaction, whose relaxation in DFT didn't converge, though it had reached -0.4 eV from the free gas in r²SCAN+rVV10 on the quicker settings.", "energies": {"well_over_the_free_gas_eV": {"r²SCAN+rVV10": -0.38, "HSE06+D3(BJ)": -0.28, "rev-vdW-DF2": -0.39, "RPBE+D3(0)": -0.36}}, "agreement": {"well_over_the_free_gas": "The 4 functionals span 0.11 eV (29% of r²SCAN+rVV10's value), and agree on the sign."}, "well": {"height_A": 2.67, "from_the_axis_A": 0.7, "tilt_degrees": 43, "own_bonds_A": ["Cl–Cl 2.047"], "closest_contacts_A": ["Cl to N 2.60", "Cl to H 2.49"], "bader_charge_e": -0.13, "largest_move_of_a_sheet_atom_A": 0.57, "cell_moment_muB": 0, "gap_between_the_cells_levels_at_Γ_eV": {"r²SCAN+rVV10": 1.95, "HSE06+D3(BJ)": 2.93}}, "structures": {"about": "Cartesian positions in Å, from r²SCAN+rVV10, of the guest and then of 30 of the sheet's atoms about its way.", "cell": [[14.99, 8.654, 0.0], [-14.99, 8.654, 0.0], [0.0, 0.0, 14.0]], "empty": ["B 3.84 -0.76 -0.88", "N 3.90 0.67 -1.01", "B -3.75 3.61 0.19", "N -2.50 2.95 -0.01", "B -1.25 3.63 0.02", "N 0.00 2.94 0.02", "B 1.25 3.63 0.01", "N 2.50 2.95 0.03", "N -3.78 -3.62 0.42", "B -1.25 -5.03 0.27", "B -2.56 -2.91 0.72", "N -1.32 -3.64 0.64", "B 1.25 -5.03 -0.27", "N 1.32 -3.64 -0.65", "B 2.55 -2.91 -0.72", "N 2.63 -1.51 -1.04", "N -5.05 -1.46 0.51", "B -3.84 -0.76 0.88", "N -2.63 -1.51 1.04", "B -5.04 1.44 0.58", "N -3.91 0.66 1.02", "H -0.46 -3.17 0.88", "H -1.78 -1.03 1.28", "H -3.10 1.16 1.38", "H -2.51 1.96 -0.18", "H 0.00 1.93 0.02", "H 2.51 1.96 0.20", "H 3.10 1.16 -1.37", "H 1.78 -1.02 -1.28", "H 0.46 -3.17 -0.88"], "well": ["Cl -0.16 -0.01 3.37", "Cl -0.09 1.39 1.87", "B 3.84 -0.77 -0.86", "N 3.92 0.65 -1.04", "B -3.76 3.61 0.10", "N -2.51 2.96 -0.18", "B -1.27 3.64 -0.14", "N -0.01 2.94 -0.22", "B 1.25 3.64 -0.14", "N 2.49 2.95 -0.13", "N -3.78 -3.62 0.46", "B -1.25 -5.03 0.34", "B -2.56 -2.91 0.76", "N -1.32 -3.65 0.71", "B 1.25 -5.03 -0.20", "N 1.32 -3.64 -0.58", "B 2.55 -2.92 -0.67", "N 2.63 -1.52 -1.00", "N -5.04 -1.46 0.52", "B -3.83 -0.76 0.87", "N -2.62 -1.51 1.05", "B -5.03 1.44 0.55", "N -3.88 0.67 0.96", "H -0.47 -3.18 0.96", "H -1.78 -1.02 1.31", "H -3.06 1.16 1.30", "H -2.52 1.96 -0.33", "H -0.01 1.98 -0.54", "H 2.48 1.96 0.04", "H 3.13 1.14 -1.44", "H 1.77 -1.03 -1.23", "H 0.46 -3.17 -0.80"]}, "run_times": ["r²SCAN+rVV10 relaxations of the perfect sheet's unit in VASP, at eight lattice constants (2 atoms): 412 s on 8 vCPUs (AMD EPYC).", "starting structures, relaxed by the learned potential PET-MAD-S 1.6, 2 runs (96 atoms): 79 to 372 s each on 4 vCPUs (AMD EPYC, Intel Xeon).", "r²SCAN+rVV10 relaxation in VASP, with any trials of other spin states, 11 runs (96 to 98 atoms): 611 to 21,780 s each on 16 vCPUs (AMD EPYC, Intel Xeon).", "r²SCAN+rVV10 relaxation in VASP, with any trials of other spin states (2 atoms): 203 s on 8 vCPUs (Intel Xeon).", "a search for resting places and paths, by the learned potential PET-MAD-S 1.6 (98 atoms): 264 s on 8 vCPUs (Intel Xeon).", "single points in VASP, with any trials of other spin states, by r²SCAN+rVV10, rev-vdW-DF2, RPBE+D3(0), 2 runs (96 to 98 atoms): 693 to 1,044 s each on 16 vCPUs (AMD EPYC, Intel Xeon).", "single points in VASP, with any trials of other spin states, by r²SCAN+rVV10, HSE06+D3(BJ), 2 runs (96 to 98 atoms): 575 to 663 s each on 32 vCPUs (AMD EPYC).", "the guest's vibrations by finite differences, in r²SCAN+rVV10, in VASP (2 atoms): 453 s on 8 vCPUs (AMD EPYC).", "single points in VASP, with any trials of other spin states, by r²SCAN+rVV10, rev-vdW-DF2, RPBE+D3(0) (2 atoms): 338 s on 8 vCPUs (AMD EPYC).", "single points in VASP, with any trials of other spin states, by r²SCAN+rVV10, HSE06+D3(BJ) (2 atoms): 290 s on 8 vCPUs (AMD EPYC).", "single points in VASP, with any trials of other spin states, by r²SCAN+rVV10 (2 atoms): 56 s on 8 vCPUs (AMD EPYC)."]}